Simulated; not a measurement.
{"formula": "Li3Ni2TiO6", "space_group": "C2/m", "property": "magnetic ground state among collinear orders", "method": {"name": "r²SCAN+U (U = 2.4 eV on Ni and 1.4 eV on Ti)", "program": "dft", "known_error": "On oxides and halides with a U in our tests, it told rightly whether a magnet has a net moment or is an antiferromagnet in 158 of 184, missed measured ordered moments by 0.3 μB on average, and gave an order to 10 of 11 that really have none. Its competing phases and elements may have used any of our builds. Put on one zero, their energies agreed within 0.13 meV per atom in nine of ten, but about one magnetic run in fifty ended in another state."}, "notes": ["The moments are spins alone, and a site's is that within a sphere whose radius is about 0.4 of its atom's shortest bond.", "A label such as O2 counts that element's sites, in the structure's order."], "caution": "Some of these results are doubtful; see the notes after them.", "values": {"magnetic_order": "antiferromagnetic", "kind_of_order_is_decided_in_this_method": true, "net_moment_μB_per_formula_unit": 0.0, "site_moments_μB": {"Ni": [1.45, -1.45], "O2": [0.16, -0.16], "O3": [0.04, -0.04]}, "list_of_orders": [{"order": "the ground state's order (spins opposed in all of the Ni–Ni pairs at 2.87 Å, none at 2.90 Å and 2/3 at 5.09 Å)", "energy_meV_per_magnetic_atom": -10.6}, {"order": "spins opposed in all of the Ni–Ni pairs at 2.87 Å, none at 2.90 Å and all at 5.09 Å", "energy_meV_per_magnetic_atom": -6.6}, {"order": "parallel spins", "energy_meV_per_magnetic_atom": 0}, {"order": "spins opposed in all of the Ni–Ni pairs at 2.87 Å, none at 2.90 Å and 1/3 at 5.09 Å", "energy_meV_per_magnetic_atom": 3.3}]}, "structure": {"cell": {"a": 12.843, "b": 2.898, "c": 5.831, "beta": 103.08}, "sites": [["Li", "2a", 0, 0, 0], ["Li", "4i", 0.3268, 0, 0.6714], ["Ni", "4i", 0.3312, 0, 0.1606], ["Ti", "2c", 0, 0, 0.5], ["O", "4i", 0.1576, 0, 0.5933], ["O", "4i", 0.1676, 0, 0.0672], ["O", "4i", 0.4968, 0, 0.7258]], "relaxed_in": "r²SCAN+U (U = 2.4 eV on Ni and 1.4 eV on Ti)", "starting_structure": "a calculated one from the Materials Project"}, "ground_state": {"method": "r²SCAN+U", "program": "dft", "energy_above_hull_meV_per_atom": 51}, "notes_on_the_results": {"notes": ["By their coarse meshes of k-points, the list's energies can be several meV off.", "Spins are opposed in all of the Ni–Ni pairs at 2.86 Å and in none at 2.90 Å. The spins form alternating (101) layers, 2.4 Å apart.", "This is the lowest state found from 13 collinear starts. The list's distances and energies, per Ni, are from rougher runs with fewer k-points, on the structure relaxed from parallel spins. With the two compared states relaxed and with the full k-points, this state lies 11.5 meV per Ni below parallel spins. The list leaves out further states, from +5.3 up.", "The electrons with a U may settle in several states, and this is the lowest that a search found in this cell.", "The ground state's Fermi level lies about 0.6 eV below a gap of about 1.2 eV, with 2 holes between them for every 24 atoms.", "The crystal comes out as a metal with its U, which suits insulators: a U favours moments, and an order of charges or orbitals that would open a gap can be missed."]}}